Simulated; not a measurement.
{"formula": "Na4CdZnSi4O12", "space_group": "C2", "property": "spin–orbit splittings at the band edges", "method": {"name": "r²SCAN with spin–orbit coupling", "program": "dft", "known_error": "In our tests on 11 semiconductors with no atom heavier than tellurium, r²SCAN's split-off energies were typically 5% under the measured ones (in Carrier and Wei, arXiv:cond-mat/0403409), while its gaps are usually too narrow, and its spin splittings have had only one test against measurement (Sakano et al., arXiv:1205.3005)."}, "notes": ["The bands, and so the gap, were made self-consistent with spin–orbit coupling, with no atom moved.", "Coordinates of k are in the reciprocal axes of the conventional cell.", "The remaining notes are on the crystal's structure and ground state.", "The gap in r²SCAN is typically 20 to 30% too narrow, by our tests."], "values": {"r²SCAN_gap_without_the_coupling_eV": 4.11, "r²SCAN_gap_with_the_coupling_eV": 4.1, "valence_top_at": "near k = (0.97, 0, −0.46)", "conduction_bottom_at": "Γ", "valence_spin_splitting_meV": 3, "valence_spin_splitting_coefficient_α_eV_Å": 0.05, "conduction_spin_splitting_meV": 0, "conduction_spin_splitting_coefficient_α_eV_Å": "under 0.05"}, "structure": {"cell": {"a": 7.101, "b": 7.519, "c": 11.408, "beta": 107.4}, "sites": [["Na", "4c", 0.1496, 0, 0.3537], ["Na", "4c", 0.1865, 0.7342, 0.8355], ["Cd", "2a", 0, 0.9658, 0], ["Zn", "2b", 0, 0.7149, 0.5], ["Si", "4c", 0.1296, 0.4409, 0.3346], ["Si", "4c", 0.2072, 0.2, 0.8268], ["O", "4c", 0.0199, 0.2721, 0.2457], ["O", "4c", 0.0308, 0.5837, 0.6522], ["O", "4c", 0.1287, 0.8447, 0.1781], ["O", "4c", 0.2254, 0.0224, 0.7435], ["O", "4c", 0.2184, 0.144, 0.964], ["O", "4c", 0.2342, 0.8622, 0.538]], "relaxed_in": "r²SCAN", "starting_structure": "a calculated one from the Materials Project"}, "ground_state": {"method": "r²SCAN", "program": "dft", "energy_above_hull_meV_per_atom": 15, "magnetic_order": "none"}, "notes_on_the_results": {"notes": ["Without the coupling, neither edge is a threefold level that lies clear of the other bands, so no split-off energy is given.", "Spins at the valence edge: the band's two branches lie 2.6 meV apart. The edge lies 0.030 Å⁻¹ from the zone-boundary point k = (0, 1, 0.5), where time reversal makes them meet, and under 1 meV higher than the band there. Near that point they part by 2αk, with a linear coefficient α of 0.05 eV Å along [1 0 0] and next to nothing across it. The spins keep mostly to one axis, roughly along [1 0 3]. Their component along it makes up 100% of their squared length, with each direction of k weighted by its splitting squared. Rashba's pattern makes up 47% of the spins' squared length, with the same weights.", "Spins at the conduction edge: the band's two branches lie within 1 meV of each other. Near Γ they have no splitting that is linear in k, or one with a coefficient under 0.05 eV Å."]}, "run_times": {"this_property": ["r²SCAN+SOC single point with band energies (22 atoms, 45 k-points, with a search for the band edges over many further k-points): 84 s on 16 vCPUs (Intel Xeon)."]}}